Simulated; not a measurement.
{"material": "amorphous SiO₂/largely crystalline HfO₂ with an oxide layer of Tm, at 10.9×10¹⁴ cations/cm²", "family": "thinner and thicker dipole layers between amorphous silica and largely crystalline hafnia", "design": {"dopant": "Tm", "codopant": null, "share": 50, "cations": 12}, "added_cations_1e14_per_cm2": {"Tm": 10.88}, "method": "Learned potentials made this structure. NEP89 quenched the two films, and PET-MAD relaxed them, and then, with every mass set to 25 u, melted the middle of the stack at 5000 K, held it at 3200 K for 4.5 ps, cooled it to 1400 K in 9 ps and then to 100 K, and relaxed it. r²SCAN in our DFT code at 500 eV (PAW, Γ point, dipole correction) then relaxed it for up to 12 steps, towards 0.12 eV/Å. Atoms tagged 0 stayed where the potentials put them, and those tagged 2 moved as one body. The undoped stacks' and crystalline oxides' values were calculated beforehand in our DFT code, with the same PAW files. A threshold shift is the vacuum step of a blank, which is the same stack with a layer of HfO₂, less this stack's. The learned potential is poor for open 4f shells, so it melted Lu in place of Tm, and only the DFT relaxation tells the two apart. There Tm is trivalent, with its 4f electrons held in the core, so their levels are left out of the gap. The blank's layer has as many cations as this one. What HSE06 adds to the blank is taken from a blank with eight. No cell was tested for whether bonds still join the silica to the hafnia.", "check_against_measurements": "At this dose the method failed its check. With La, Al and Y, mean shifts from the blank were 0.37 V off, where predicting no shift gives 0.29, though the three came out in the measured order. From the stack with no layer, which wasn't the check's zero, they were 0.20 V off. The measured values were interpolated or scaled from other doses, and the other elements and quantities are unchecked at this one. No measured shift was compared for Tm.", "limits": "There is no silicon channel, gate metal or fixed charge, and the layer was put at the interface by hand. The potentials have no explicit long-range electrostatics. PET-MAD's energies favour large dipoles more than r²SCAN's do, so it probably exaggerates differences between layers. The slab's free faces can set its gap. The melt's height is fixed by an assumed volume for each oxide, which the added thickness mostly repeats.", "note": "This is one small glass. Its step scatters from glass to glass by 0.6 to 1.2 V, depending on the layer, so only the mean of many is a prediction. A state's shares are as our DFT code divides it among the atoms, and another division would give other shares.", "caution": "Some of these results are doubtful; see the notes after them.", "zero_of_the_shifts": "The blank only adds HfO₂ to HfO₂, which should shift nothing, yet its vacuum step lies 0.41 ± 0.05 V from that of the stack with no layer, for an unknown cause. So the zero of these shifts is unsure by about that much, and those from the blank were mostly more negative than the measured ones. This layer's mean shift is negative from the blank and positive from the stack with no layer, so the calculation doesn't show which way it moves a threshold.", "threshold_shift_of_all_cells_V": {"mean": -0.392, "standard_error": 0.08, "cells": 128, "mean_from_the_stack_with_no_layer": 0.018}, "r2SCAN": {"vacuum_step_hafnia_less_silica_eV": -1.868, "slab_gap_eV": 3.808, "highest_filled_state_shares": {"O": 0.95, "Si": 0.0, "Hf": 0.02, "Tm": 0.02}, "lowest_empty_state_shares": {"O": 0.41, "Si": 0.0, "Hf": 0.58, "Tm": 0.01}, "threshold_shift_V": 0.632, "largest_force_left_eV_per_angstrom": 0.055, "dopants": {"Tm": {"effective_coordination_number": 5.06, "oxygen_bond_angstrom": 2.198, "share_of_its_oxygens_on_Si": 0.27, "share_of_its_oxygens_on_Hf": 0.66}}, "Si_O_Si_bridges": 43, "oxygens_on_one_Si": 10, "O_O_bonds": 0}, "structure_from_the_learned_potentials": {"cell_angstrom": [10.5, 10.5, 30.0], "elements": "O Si O O Si Si O O O O O Si O Si O Si O O Si O O O O Si Si O Si O Si O Si O O O Si Si O O Si O O O Si O Si O Si Si Si O O O Si Si O O O Si O O O O O O O Si O O O O O O O O O Hf Hf O O O O O O O O Hf O O O O O O O Hf O O O O O O Hf Hf O O O O Hf O Hf Hf O O O Hf Hf O O O O Hf O O O Hf O Hf O O O Hf Hf Hf O Hf O Hf O Hf Hf Hf Hf O O Hf O O O O Tm O Tm Tm Tm O O Tm Tm O O O Tm O O Tm O Tm O Tm O Tm O O Tm O", "tags": "100000110010011000101101101111001010101110010001001100001110001000001010212211122222122112221212211112211111122111121221112122222222221111221111111111111111111111111111111111", "positions_angstrom": [[8.461, 9.755, 9.536], [5.124, 1.172, 6.062], [5.323, 3.706, 8.4], [8.865, 1.651, 5.765], [7.66, 2.62, 6.284], [10.136, 1.412, 6.735], [8.247, 1.159, 11.779], [3.715, 0.565, 10.167], [8.237, 4.099, 6.032], [4.528, 6.225, 8.406], [9.407, 5.789, 12.354], [8.641, 9.618, 7.892], [7.549, 8.554, 5.041], [3.75, 2.479, 13.118], [2.747, 3.216, 12.095], [0.167, 6.698, 8.426], [8.772, 8.165, 7.19], [3.753, 8.69, 8.867], [2.891, 10.0, 9.262], [9.89, 0.076, 7.614], [9.35, 3.821, 10.051], [4.822, 1.573, 12.355], [0.75, 8.021, 7.63], [0.113, 6.294, 11.406], [1.03, 9.234, 11.689], [2.434, 0.303, 7.926], [5.697, 8.21, 11.35], [6.948, 7.772, 12.236], [2.198, 3.975, 10.772], [3.414, 4.471, 9.866], [5.025, 7.752, 8.451], [9.002, 6.321, 5.222], [6.075, 1.738, 10.11], [10.246, 2.674, 7.764], [9.092, 0.237, 10.715], [6.013, 2.256, 8.597], [10.026, 9.811, 11.708], [3.163, 4.462, 7.003], [10.319, 2.743, 9.386], [1.321, 5.215, 11.353], [5.722, 9.857, 11.362], [3.552, 1.296, 5.682], [1.809, 5.321, 6.701], [2.006, 9.568, 12.935], [9.44, 5.14, 6.25], [1.423, 5.681, 8.254], [2.34, 0.419, 6.316], [6.203, 4.093, 14.145], [8.935, 7.883, 5.582], [7.305, 10.165, 7.168], [1.671, 9.484, 10.224], [7.074, 2.743, 14.487], [4.047, 4.688, 8.395], [1.264, 8.144, 6.081], [5.156, 1.198, 7.7], [0.493, 4.634, 5.98], [5.988, 7.853, 9.749], [5.092, 0.758, 10.988], [10.067, 1.262, 9.966], [9.471, 5.82, 7.728], [0.996, 1.225, 5.91], [10.416, 8.448, 5.177], [4.588, 3.654, 13.956], [2.024, 6.709, 5.834], [6.22, 2.295, 5.572], [6.49, 9.203, 6.119], [7.465, 2.416, 7.888], [5.609, 8.139, 6.975], [10.236, 6.914, 9.954], [2.268, 9.375, 5.794], [1.353, 3.013, 9.828], [5.518, 10.246, 5.385], [4.458, 5.1, 24.909], [1.836, 5.743, 14.534], [6.942, 10.349, 23.142], [8.417, 3.35, 24.529], [8.934, 6.96, 20.882], [7.095, 6.832, 20.285], [1.247, 2.996, 16.38], [1.693, 3.346, 23.143], [4.46, 8.598, 24.906], [6.94, 3.35, 23.146], [9.665, 3.358, 22.941], [4.461, 1.599, 24.906], [1.884, 7.371, 18.466], [5.828, 5.1, 23.436], [4.418, 10.351, 22.949], [8.389, 2.097, 20.832], [6.868, 4.672, 12.774], [1.693, 6.846, 23.145], [2.018, 1.594, 24.956], [9.712, 1.601, 24.895], [5.168, 10.076, 19.109], [0.579, 5.097, 23.428], [10.173, 3.464, 18.814], [7.272, 8.6, 24.957], [2.017, 5.094, 24.958], [8.7, 4.818, 20.696], [8.392, 9.04, 20.613], [0.161, 5.873, 16.612], [0.942, 9.228, 18.908], [0.582, 8.595, 23.426], [4.414, 6.852, 22.951], [2.364, 10.418, 19.453], [5.169, 6.987, 18.706], [3.176, 8.105, 20.759], [9.163, 9.46, 16.166], [10.358, 0.094, 14.667], [7.462, 2.603, 16.634], [0.583, 1.596, 23.425], [7.273, 1.598, 24.956], [5.642, 4.891, 21.364], [8.114, 0.773, 15.964], [9.26, 0.348, 20.857], [3.768, 3.552, 20.829], [2.018, 8.597, 24.957], [10.026, 6.628, 19.256], [6.942, 6.849, 23.147], [1.695, 10.347, 23.14], [2.026, 6.647, 16.428], [5.572, 8.681, 21.32], [0.66, 9.413, 16.919], [9.711, 5.102, 24.902], [10.247, 3.431, 20.831], [9.713, 8.598, 24.897], [8.418, 6.848, 24.53], [4.413, 3.355, 22.951], [9.665, 6.85, 22.941], [7.271, 5.099, 24.959], [3.163, 3.345, 24.535], [8.419, 10.348, 24.527], [5.83, 1.599, 23.435], [9.668, 10.35, 22.941], [3.165, 10.345, 24.532], [0.371, 1.539, 21.394], [9.392, 5.081, 17.991], [0.481, 8.358, 21.011], [4.957, 6.767, 20.69], [3.165, 6.845, 24.535], [5.831, 8.6, 23.434], [4.032, 10.002, 20.72], [3.259, 5.529, 20.62], [8.185, 8.683, 17.646], [1.688, 6.74, 20.393], [7.08, 1.957, 18.479], [0.896, 7.599, 12.067], [2.962, 1.697, 14.298], [4.562, 1.595, 20.805], [2.726, 7.368, 13.322], [2.668, 8.226, 15.289], [3.343, 3.139, 15.979], [1.852, 10.298, 14.987], [0.239, 4.215, 15.052], [4.887, 3.726, 19.179], [6.329, 5.358, 15.182], [6.782, 8.652, 19.13], [4.978, 1.627, 18.48], [0.646, 5.206, 21.363], [5.458, 3.058, 16.651], [4.323, 7.633, 12.002], [7.042, 3.656, 20.049], [8.676, 8.137, 14.847], [10.202, 0.329, 19.086], [1.322, 1.945, 18.359], [7.414, 4.7, 18.136], [7.771, 6.678, 13.656], [9.789, 3.044, 13.484], [8.798, 1.237, 13.893], [3.178, 1.545, 17.346], [8.528, 3.639, 11.918], [9.002, 3.862, 16.294], [3.384, 5.246, 16.777], [5.432, 5.281, 17.416], [2.006, 3.082, 20.032]]}, "structure_after_r2SCAN": {"cell_angstrom": [10.5, 10.5, 30.0], "elements": "O Si O O Si Si O O O O O Si O Si O Si O O Si O O O O Si Si O Si O Si O Si O O O Si Si O O Si O O O Si O Si O Si Si Si O O O Si Si O O O Si O O O O O O O Si O O O O O O O O O Hf Hf O O O O O O O O Hf O O O O O O O Hf O O O O O O Hf Hf O O O O Hf O Hf Hf O O O Hf Hf O O O O Hf O O O Hf O Hf O O O Hf Hf Hf O Hf O Hf O Hf Hf Hf Hf O O Hf O O O O Tm O Tm Tm Tm O O Tm Tm O O O Tm O O Tm O Tm O Tm O Tm O O Tm O", "tags": "100000110010011000101101101111001010101110010001001100001110001000001010212211122222122112221212211112211111122111121221112122222222221111221111111111111111111111111111111111", "positions_angstrom": [[8.534, 9.716, 9.544], [5.124, 1.172, 6.062], [5.323, 3.706, 8.4], [8.865, 1.651, 5.765], [7.66, 2.62, 6.284], [10.136, 1.412, 6.735], [8.285, 1.165, 11.652], [3.751, 0.539, 10.16], [8.237, 4.099, 6.032], [4.528, 6.225, 8.406], [9.512, 5.709, 12.37], [8.641, 9.618, 7.892], [7.549, 8.554, 5.041], [3.854, 2.47, 13.003], [2.798, 3.203, 12.044], [0.167, 6.698, 8.426], [8.772, 8.165, 7.19], [3.753, 8.69, 8.867], [2.894, 9.998, 9.259], [9.89, 0.076, 7.614], [9.376, 3.778, 10.055], [4.93, 1.551, 12.287], [0.75, 8.021, 7.63], [0.158, 6.294, 11.403], [1.109, 9.253, 11.714], [2.434, 0.303, 7.926], [5.873, 8.182, 11.269], [7.18, 7.801, 12.097], [2.234, 3.992, 10.753], [3.458, 4.49, 9.875], [5.025, 7.752, 8.451], [9.002, 6.321, 5.222], [6.125, 1.703, 10.08], [10.246, 2.674, 7.764], [9.176, 0.24, 10.661], [6.013, 2.256, 8.597], [10.123, 9.94, 11.793], [3.163, 4.462, 7.003], [10.361, 2.734, 9.379], [1.414, 5.268, 11.34], [5.802, 9.822, 11.312], [3.552, 1.296, 5.682], [1.809, 5.321, 6.701], [2.199, 9.512, 12.866], [9.44, 5.14, 6.25], [1.423, 5.681, 8.254], [2.34, 0.419, 6.316], [6.332, 4.062, 13.992], [8.935, 7.883, 5.582], [7.305, 10.165, 7.168], [1.663, 9.484, 10.208], [7.301, 2.754, 14.202], [4.047, 4.688, 8.395], [1.264, 8.144, 6.081], [5.156, 1.198, 7.7], [0.493, 4.634, 5.98], [6.083, 7.862, 9.661], [5.155, 0.709, 10.939], [10.191, 1.226, 9.922], [9.471, 5.82, 7.728], [0.996, 1.225, 5.91], [10.416, 8.448, 5.177], [4.72, 3.626, 13.838], [2.024, 6.709, 5.834], [6.22, 2.295, 5.572], [6.49, 9.203, 6.119], [7.465, 2.416, 7.888], [5.609, 8.139, 6.975], [10.238, 6.895, 9.956], [2.268, 9.375, 5.794], [1.39, 3.052, 9.793], [5.518, 10.246, 5.385], [4.777, 4.891, 24.654], [2.099, 5.603, 14.356], [7.262, 10.14, 22.886], [8.737, 3.14, 24.273], [9.246, 6.737, 20.641], [7.413, 6.623, 20.028], [1.477, 2.907, 16.238], [2.012, 3.137, 22.887], [4.779, 8.389, 24.65], [7.259, 3.141, 22.89], [9.984, 3.148, 22.686], [4.78, 1.39, 24.651], [2.178, 7.192, 18.266], [6.147, 4.891, 23.18], [4.737, 10.142, 22.693], [8.665, 1.86, 20.605], [6.895, 4.746, 12.632], [2.012, 6.637, 22.889], [2.337, 1.385, 24.701], [10.032, 1.392, 24.639], [5.447, 9.872, 18.849], [0.898, 4.887, 23.172], [10.433, 3.244, 18.582], [7.591, 8.391, 24.702], [2.336, 4.884, 24.702], [9.004, 4.597, 20.469], [8.713, 8.829, 20.404], [0.422, 5.73, 16.397], [1.228, 9.02, 18.715], [0.901, 8.386, 23.17], [4.733, 6.642, 22.695], [2.655, 10.21, 19.259], [5.468, 6.84, 18.485], [3.493, 7.899, 20.556], [9.484, 9.402, 16.001], [10.731, 0.04, 14.628], [7.71, 2.482, 16.363], [0.902, 1.386, 23.169], [7.592, 1.389, 24.7], [5.955, 4.677, 21.111], [8.369, 0.665, 15.696], [9.565, 0.141, 20.622], [4.066, 3.344, 20.57], [2.337, 8.388, 24.701], [10.335, 6.411, 19.027], [7.261, 6.64, 22.891], [2.014, 10.137, 22.884], [2.292, 6.493, 16.236], [5.9, 8.486, 21.063], [0.998, 9.254, 16.745], [10.03, 4.892, 24.646], [10.558, 3.233, 20.583], [10.032, 8.388, 24.642], [8.738, 6.638, 24.274], [4.732, 3.145, 22.696], [9.984, 6.641, 22.685], [7.59, 4.89, 24.704], [3.482, 3.136, 24.28], [8.738, 10.138, 24.271], [6.149, 1.389, 23.179], [9.988, 10.14, 22.685], [3.484, 10.136, 24.277], [0.684, 1.334, 21.138], [9.685, 4.875, 17.751], [0.793, 8.153, 20.799], [5.278, 6.566, 20.454], [3.484, 6.636, 24.28], [6.15, 8.39, 23.179], [4.338, 9.799, 20.466], [3.585, 5.322, 20.344], [8.589, 8.6, 17.515], [2.02, 6.537, 20.175], [7.347, 1.773, 18.192], [0.899, 7.623, 12.057], [3.086, 1.667, 14.161], [4.873, 1.395, 20.535], [2.875, 7.272, 13.147], [2.95, 8.075, 15.126], [3.559, 3.026, 15.833], [2.224, 10.212, 14.986], [0.491, 4.074, 14.801], [5.166, 3.516, 18.919], [6.507, 5.276, 15.09], [7.09, 8.468, 18.92], [5.242, 1.41, 18.185], [0.97, 4.988, 21.114], [5.694, 2.88, 16.406], [4.541, 7.535, 11.922], [7.343, 3.425, 19.803], [8.915, 8.139, 14.668], [10.494, 0.141, 18.85], [1.568, 1.714, 18.118], [7.696, 4.49, 17.901], [7.896, 6.654, 13.568], [10.011, 2.885, 13.269], [9.164, 1.015, 13.665], [3.401, 1.244, 17.017], [8.519, 3.528, 11.908], [9.26, 3.729, 16.037], [3.638, 5.107, 16.626], [5.696, 5.108, 17.236], [2.314, 2.877, 19.762]]}, "notes_on_the_results": {"known_limit": "Where our DFT code holds a lanthanide's 4f shell in the core, it uses pslibrary's PAW files with an added f projector. That projector was set by agreement with VASP, so a repeat in VASP isn't wholly independent. "}, "run_times": ["melt and quench of 2 cells with the learned potential PET-MAD, 64 runs (174 atoms): 3,238 to 5,021 s each on 4 vCPUs (AMD EPYC).", "r²SCAN relaxation in our DFT code, 128 runs (174 atoms): 156 to 1,093 s each on 16 vCPUs (AMD EPYC, Intel Xeon).", "HSE06 single point in our DFT code, 4 runs (174 atoms): 609 to 1,750 s each on 16 vCPUs (AMD EPYC, Intel Xeon)."]}